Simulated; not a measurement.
{"formula": "Ba2Pd4PtSn3", "space_group": "P-4m2", "property": "Mössbauer parameters", "of": {"nucleus": "119Sn"}, "method": {"name": "r²SCAN", "program": "dft", "known_error": "In our tests its isomer shifts missed 27 measured ones by 0.12 mm/s on average, and its splittings were typically a quarter off, and too large for tin(II)."}, "notes": ["The parameters are for atoms at rest. Velocities are for the γ ray of 23.87 keV. The splitting has the sign of eQVzz, for the excited level's tabulated quadrupole moment Q of −132 mb (Stone, IAEA, INDC(NDS)-0833, 2021). A site's number counts its element's sites in the structure's order.", "The isomer shift is against CaSnO₃ or SnO₂, from the density at the nucleus by a straight line that is fitted to the measured shifts of 27 sites. How well it ranks similar crystals hasn't been tested.", "Spin–orbit coupling is left out, which can move the gradients at and beside Pt and Sn. In our tests it moved some heavy elements' by next to nothing, and Bi's in Bi₂Se₃ by over half."], "structure": {"cell": {"a": 4.624, "c": 11.029}, "sites": [["Ba", "2g", 0, 0.5, 0.2603], ["Pd", "1a", 0, 0, 0], ["Pd", "1b", 0.5, 0.5, 0], ["Pd", "2g", 0, 0.5, 0.634], ["Pt", "1c", 0.5, 0.5, 0.5], ["Sn", "1d", 0, 0, 0.5], ["Sn", "2g", 0, 0.5, 0.879]], "relaxed_in": "r²SCAN", "starting_structure": "a calculated one from the Alexandria database"}, "values": {"sites": {"Sn1": {"isomer_shift_mm_per_s": 2.11, "quadrupole_splitting_mm_per_s": 1.19, "Vzz_1e21_V_per_m2": -14.3, "asymmetry": 0, "Vzz_axis": "along c"}, "Sn2": {"isomer_shift_mm_per_s": 1.89, "quadrupole_splitting_mm_per_s": 0.22, "Vzz_1e21_V_per_m2": -2.55, "asymmetry": 0.43, "Vzz_axis": "along c (towards a neighbouring Pd)"}}, "mean_isomer_shift_mm_per_s": 1.96}, "ground_state": {"method": "r²SCAN", "program": "dft", "energy_above_hull_meV_per_atom": 96, "magnetic_order": "none"}, "notes_on_the_results": {"notes": ["By Löwdin's projections, Sn1's valence shell holds 1.43 s and 2.61 p electrons, of which the p orbital along the axis of Vzz holds 0.94 electrons, and the two across it 0.83 each on average; Sn2's valence shell holds 1.39 s and 2.73 p electrons, of which the p orbital along the axis of Vzz holds 0.92 electrons, and the two across it 0.90 each on average. These counts move charge from anions to cations, so they compare only between sites with like neighbours, and to about 0.03 electron. In our tests an imbalance of under 0.2 electron followed the gradient poorly. In a few test crystals an s electron was worth about +3.6 mm/s of shift, and a p electron −0.4."]}, "run_times": {"this_property": ["r²SCAN single point with electric field gradients (10 atoms, 1,620 k-points): 43 s on 16 vCPUs (Intel Xeon).", "r²SCAN single point with electric field gradients (10 atoms, 784 k-points): 2.2 min on 4 vCPUs (Intel Xeon).", "r²SCAN single point (10 atoms, 384 k-points): 34 s on 4 vCPUs (AMD EPYC).", "Together these used 23 vCPU-minutes."]}}